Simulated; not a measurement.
{"formula": "PbBiSbO6", "space_group": "P-31c", "property": "Mössbauer parameters", "of": {"nucleus": "121Sb"}, "method": {"name": "r²SCAN", "program": "dft", "known_error": "In our tests its isomer shifts missed 16 measured ones by 0.5 mm/s on average, and its quadrupole couplings missed 83 measured ones of various elements, three of them Sb's, by 10% in the median."}, "notes": ["The parameters are for atoms at rest. Velocities are for the γ ray of 37.13 keV. The coupling is eQVzz, for the ground level's tabulated quadrupole moment Q of −543 mb (Stone, IAEA, INDC(NDS)-0833, 2021).", "The isomer shift is against InSb, from the density at the nucleus by a straight line that is fitted to the measured shifts of 16 sites. In our tests that line put InSb itself at +0.47 mm/s, and not at zero. How well it ranks similar crystals hasn't been tested.", "Spin–orbit coupling is left out, which can move the gradients at and beside Pb, Bi and Sb. In our tests it moved some heavy elements' by next to nothing, and Bi's in Bi₂Se₃ by over half.", "The remaining notes are on the crystal's structure and ground state.", "The gap in r²SCAN is typically 20 to 30% too narrow, by our tests.", "With spin–orbit coupling a gap in r²SCAN is usually too narrow, so it needn't be nearer the real one than the gap without."], "values": {"sites": {"Sb": {"isomer_shift_mm_per_s": 7.68, "quadrupole_coupling_mm_per_s": -1.64, "Vzz_1e21_V_per_m2": 3.74, "asymmetry": 0, "Vzz_axis": "along c"}}}, "structure": {"cell": {"a": 5.491, "c": 9.83}, "sites": [["Pb", "2c", "1/3", "2/3", 0.25], ["Bi", "2b", 0, 0, 0], ["Sb", "2d", "2/3", "1/3", 0.25], ["O", "12i", 0.0243, 0.3716, 0.6368]], "relaxed_in": "r²SCAN", "starting_structure": "a calculated one from the Alexandria database"}, "ground_state": {"method": "r²SCAN", "program": "dft", "energy_above_hull_meV_per_atom": 37, "magnetic_order": "none"}, "notes_on_the_results": {"notes": ["By Löwdin's projections, Sb's valence shell holds 1.00 s and 1.78 p electrons, of which the p orbital along the axis of Vzz holds 0.59 electrons, and the two across it 0.60 each on average. These counts move charge from anions to cations, so they compare only between sites with like neighbours, and to about 0.03 electron. In our tests an imbalance of under 0.2 electron followed the gradient poorly. In a few test crystals an s electron was worth about −19 mm/s of shift, and a p electron +1."]}, "run_times": {"this_property": ["r²SCAN single point with electric field gradients (18 atoms, 196 k-points): 18 s on 4 vCPUs (Intel Xeon).", "r²SCAN single point (18 atoms, 196 k-points): 35 s on 4 vCPUs (Intel Xeon).", "Together these used 3.5 vCPU-minutes."]}}